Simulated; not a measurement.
{"formula": "TaN", "space_group": "P-62m", "property": "dilute substitutional solute", "of": {"solute": "V", "on_the_site_of": "Ta"}, "method": {"name": "r²SCAN supercell, relaxed in a fixed cell and corrected for its strain", "program": "dft", "known_error": "In pure non-magnetic metals, plain r²SCAN missed 22 measured heats of solution by 0.13 eV on average and up to 0.5, 32 changes of volume by 0.6 Å³ and up to 3.8, with transition metals' the worst, and 18 bindings with a vacancy by 0.07 eV and up to 0.2, and all three heats at saturation were 0.3 to 0.7 eV too high; no compound was checked."}, "notes": ["One atom of V took the place of one of Ta in a supercell of 72 atoms that repeats every 10.2 Å, and the atoms were relaxed in the fixed cell. Each of two unlike sites was calculated.", "No site between the atoms was calculated. Each relaxation kept its starting symmetry, so a lower form with less would have been missed. Zero-point motion and the entropy of vibrations are left out.", "An element's sites are numbered in the order in which the structure lists them.", "The values leave out spin–orbit coupling."], "structure": {"cell": {"a": 5.201, "c": 2.908}, "sites": [["Ta", "1a", 0, 0, 0], ["Ta", "2d", "1/3", "2/3", 0.5], ["N", "3f", 0.3923, 0, 0]], "relaxed_in": "r²SCAN", "starting_structure": "a measured one from the Crystallography Open Database"}, "values": {"replaces": "Ta", "site": ["Ta", "1a", 0, 0, 0], "heat_of_solution_from_its_element_eV": -1.26, "chemical_potential_of_the_replaced_atom_for_that_heat_from_its_element_eV": -1.69, "heat_of_solution_at_saturation_eV": 0.42, "change_of_volume_Å3_per_solute_atom": -3.1}, "ground_state": {"method": "r²SCAN", "program": "dft", "energy_above_hull_meV_per_atom": 0, "magnetic_order": "none"}, "notes_on_the_results": {"notes": ["Its heat of solution on Ta1 is −1.26 eV, counted from bcc V (space group Im-3m), so dissolving it gives off heat. That is for the growth of the host that favours the solute most, with a chemical potential, counted from the element at 0 K, of −1.69 eV for Ta, in equilibrium with N₂ gas at 1000 K and 1 bar. It would be −1.07 eV on Ta2. At saturation the heat on Ta1 is 0.42 eV, with chemical potentials, counted from the elements at 0 K, of −0.57 eV for V and −0.58 eV for Ta, in equilibrium with solid VN from the Materials Project. The higher that is, the less dissolves there. The other elements' sites weren't calculated, and may be cheaper.", "Relaxing moves the nearest atoms: 3 N by 0.07 Å inwards on average. By the cell's stress and the host's bulk modulus, each atom of V would shrink the crystal by 3.1 Å³, or 27% of a mean atom's volume. The V has next to no moment."]}, "run_times": {"this_property": ["Choice of a supercell: 3 s on 16 vCPUs (Intel Xeon).", "r²SCAN single point, 3 runs (6 atoms, 2,592 k-points): 24 to 29 s each on 4 vCPUs (AMD EPYC), summing to 80 s.", "r²SCAN single point, 4 runs (72 atoms): from 89 s (3×3×3 k-mesh, spin-polarised) to 3.9 min (6×6×6 k-mesh) on 16 vCPUs, summing to 11 min.", "r²SCAN relaxation in a fixed cell, 4 runs (72 atoms, 3×3×3 k-mesh): from 47 s to 57 s (both of those: 5 steps) on 16 vCPUs (AMD EPYC), summing to 3.3 min.", "Together these used 3.8 vCPU-hours.", "Its runs, timed or not, include those on the perfect crystal, but not any shared ones behind its elements' energies and its competing phases."]}}